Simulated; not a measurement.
{"formula": "Pb2UF8", "space_group": "I4/mmm", "property": "magnetic ground state among collinear orders", "method": {"name": "r²SCAN+U (U = 1 eV on uranium)", "program": "dft", "known_error": "On oxides and halides of Ce and uranium we have tested it on only two measured magnets, which are too few to give its error."}, "notes": ["The moments are spins alone, and a site's is that within a sphere whose radius is about 0.4 of its atom's shortest bond.", "The values with spin–orbit coupling rest on a further run, with no atom moved and the spins started along c. All the others leave it out. A small change in an actinide's spin doesn't show that the coupling matters little.", "The moments on uranium are the spins alone, without the orbital moment, which opposes the spin and is usually as large or larger. The real moments on uranium, and their order, may be quite different, or they may vanish.", "Without spin–orbit coupling, the gap in r²SCAN+U of a compound of Pb, Bi or Po can be far wider than the real one, as it is in PbTe and Bi₂Te₃.", "With spin–orbit coupling a gap in r²SCAN+U is usually too narrow, so it needn't be nearer the real one than the gap without."], "caution": "Some of these results are doubtful; see the notes after them.", "structure": {"cell": {"a": 5.977, "c": 11.148}, "sites": [["Pb", "4d", 0, 0.5, 0.25], ["U", "2a", 0, 0, 0], ["F", "16m", 0.2183, 0.2183, 0.123]], "relaxed_in": "r²SCAN+U (U = 1 eV on uranium)", "starting_structure": "a calculated one, made by putting other elements into a structure from the Materials Project or the Crystallography Open Database and relaxing it with the learned potential PET-OMat"}, "values": {"magnetic_order": "ferromagnetic", "kind_of_order_is_decided_in_this_method": false, "net_moment_μB_per_formula_unit": 2.0, "magnetisation_T": 0.12, "site_moments_μB": {"U": 1.71}, "with_spin_orbit": {"sizes_of_spin_moments_μB": {"U": 1.63}, "net_spin_moment_μB_per_formula_unit": 1.91}, "without_it_on_the_same_k_points": {"sizes_of_spin_moments_μB": {"U": 1.71}, "net_spin_moment_μB_per_formula_unit": 2.0}, "list_of_orders": [{"order": "spins opposed in none of the U–U pairs at 5.91 Å, none at 6.04 Å and all at 7.00 Å", "energy_meV_per_magnetic_atom": -0.3}, {"order": "spins opposed in none of the U–U pairs at 5.91 Å, all at 6.04 Å and half at 7.00 Å", "energy_meV_per_magnetic_atom": 0.0}, {"order": "parallel spins", "energy_meV_per_magnetic_atom": 0}, {"order": "spins opposed in all of the U–U pairs at 5.91 Å, none at 6.04 Å and half at 7.00 Å", "energy_meV_per_magnetic_atom": 0.0}]}, "ground_state": {"method": "r²SCAN+U", "program": "dft", "energy_above_hull_meV_per_atom": 60}, "notes_on_the_results": {"notes": ["By their coarse meshes of k-points, the list's energies can be several meV off.", "The lowest orders that were compared lie within 1 meV per magnetic atom of each other, so in this method the crystal would order only below about 10 K, if at all, unless other pairs of spins couple more strongly.", "The crystal lies 60 meV per atom above another structure of this formula, one from Alexandria in space group C2/m.", "The magnetic order is undecided, since the lowest states are too close to rank with confidence. One of them has opposed spins and no net moment, and the values are for another.", "This is the lowest state found from six collinear starts. The list's distances and energies, per U, are from rougher runs with fewer k-points, on the structure relaxed from parallel spins. With the full k-points, and relaxed only where that promised a gain, the best other state lies within 0.1 meV per U of it. The gap depends on the order: in r²SCAN+U and on the same k-points, another state, with opposed spins and no net moment, has a gap that is 0.13 eV wider. The list leaves out further states, from +0.1 up.", "An order of the f orbitals strains the crystal by up to 1.1% and shifts atoms by up to 0.03 Å, which is averaged out in the structure that is given.", "The electrons with a U may settle in several states, and this is the lowest that a search found in this cell. The orbitals with a U have less symmetry than the starting structure, and the atoms were free to follow. An order of f orbitals can distort a crystal far more here than it really does. A run that starts from free atoms' orbitals, with high parallel spins, ends instead in a metal. That lies 41 meV per atom above the lowest state that a search of the orbitals finds, with both on a starting guess that a learned potential had relaxed and DFT hadn't."]}}